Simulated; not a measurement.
{"formula": "MnIn2F6", "space_group": "P-1", "property": "effective masses", "method": {"name": "r²SCAN+U without spin–orbit coupling or phonons, as the bare bands' conductivity masses, averaged over each edge's carriers at 300 K", "program": "The DFT code and BoltzTraP2 26.3.1", "known_error": "We have no test on magnets, whose masses depend strongly on the functional and the U."}, "notes": ["A carrier's mass is the harmonic mean over directions.", "The distance to the next band is the least at one k-point, among the states within 0.1 eV of the edge.", "Spin–orbit coupling on its heavy atoms can change the masses markedly.", "The moments are held in their order, which a real crystal may have lost at 300 K. Another order, even of nearly the same energy, can halve or double a heavy mass.", "These masses can depend strongly on the U, and with the same U two codes differed by a quarter in one of our tests. Real carriers in such a crystal may hop as small polarons, which are left out.", "The remaining notes are on the crystal's structure and ground state.", "In our tests on five chlorides and bromides, the gap in r²SCAN with a U was up to 1.5 eV too narrow. We have tested no fluoride, whose gap may be several eV too narrow.", "r²SCAN+U can choose the wrong magnetic order, or give one to a crystal that really has none."], "structure": {"cell": {"a": 4.847, "b": 4.965, "c": 5.698, "alpha": 111.42, "beta": 101.65, "gamma": 89.95}, "sites": [["Mn", "1a", 0, 0, 0], ["In", "2i", 0.4217, 0.3777, 0.6549], ["F", "2i", 0.0629, 0.5995, 0.7636], ["F", "2i", 0.241, 0.9535, 0.3482], ["F", "2i", 0.3626, 0.24, 0.952]], "relaxed_in": "r²SCAN+U (U = 1.7 eV on Mn)", "starting_structure": "a calculated one from the Alexandria database"}, "values": {"electron_mass_mₑ": 0.93, "electron_masses_by_direction_mₑ": {"at 13° from c": 0.52, "at 26° from the normal to the ac plane": 1.2, "at 31° from the normal to the bc plane": 2.1}, "electron_density_of_states_mass_mₑ": 1.1, "effective_density_of_conduction_states_at_300_K_per_cm3": 2.8e+19, "distance_to_the_next_conduction_band_of_its_spin_eV": 1.45, "hole_mass_mₑ": 2.6, "hole_masses_by_direction_mₑ": {"at 39° from a": 1.1, "at 43° from the normal to the bc plane": 5.2, "at 36° from b": 30}, "hole_density_of_states_mass_mₑ": 4.8, "effective_density_of_valence_states_at_300_K_per_cm3": 2.7e+20, "distance_to_the_next_valence_band_of_its_spin_eV": 0.21}, "ground_state": {"method": "r²SCAN+U", "program": "dft", "energy_above_hull_meV_per_atom": 4, "magnetic_order": "antiferromagnetic"}, "notes_on_the_results": {"notes": ["The magnetic cell is twice as large as the crystal's primitive cell. That folds the bands, so the next band can be the same one, brought from another wavevector."]}, "run_times": {"this_property": ["r²SCAN+U single point with band energies, 5 runs (18 atoms, 168 k-points, spin-polarised): from 25 s (bands at 109 k-points) to 45 s (bands at 320 k-points) on 16 vCPUs (AMD EPYC), summing to 2.8 min.", "BoltzTraP2, band interpolation and Boltzmann transport (18 atoms, 6 bands, 626 irreducible k-points): 9 s on 4 vCPUs (Intel Xeon).", "Together these used 46 vCPU-minutes."]}}